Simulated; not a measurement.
{"formula": "K3UNb2O9", "space_group": "P-3m1", "property": "orbital make-up of the electronic states", "method": {"name": "r²SCAN+U (U = 1 eV on uranium), with Löwdin's projections of the states", "program": "dft", "known_error": "We haven't tested it with a U on an f shell, and without a U another choice of orbitals often changes a share by 10 to 60% of itself, and typically moves a centre by 0.1 eV, or by 0.3 for an early metal's d and 0.7 for a metal's p."}, "notes": ["The DFT code projects the states on free atoms' orbitals, made orthogonal by Löwdin's method, and our own script averages over energy, so counts and shares are approximate.", "A shell's centre is the mean energy of the middle 80% of its filled states, over all its element's atoms, and its marks are the means around their 10% and 90% points. Its count includes its share of the bonds, so a formally empty shell has one too.", "What a shell has below the lowest energy that is counted, as in the 2s bands of N, O and F, is left out, so its count can be short.", "Energies are from the valence-band top, and states are counted down to −12 eV, or −17 for K 3p. A shell may have gaps between its marks, so its centre is a mean and needn't be a level. Weight in a distant band can pull a mark far out, and the centre too.", "The U lowers the filled states of the shell that it acts on and raises the empty ones, so these figures depend on its size.", "In reality the 5f states of U are much changed by spin–orbit coupling and by correlation, which are left out, so their figures are only a rough guide.", "The shares of the highest filled and the lowest empty state are means over any states that are degenerate with them. Those within 0.3 eV can differ, since a flatter band nearby can outweigh that state.", "The rest of the states lies in shells that aren't named, such as most elements' outer s, or in no orbital, as between the atoms. Most metals' empty p shells aren't projected on, so their neighbours' counts and shares take in part of that weight.", "The d shell of U is wide enough to take in part of the neighbours' states, so its weight in the filled states can be too high.", "The remaining notes are on the crystal's structure and ground state.", "The ground state's moments on uranium are the spins alone, without the orbital moments that spin–orbit coupling brings. The real moments on uranium, and their order, may be quite different, or they may vanish.", "In our tests on UO₂, CeO₂ and CeF₃, the gap in r²SCAN+U was about 1 to 3 eV too narrow (against the measured gaps in Chen and Kaltsoyannis, J. Phys. Chem. C 126, 11426, 2022; Lukens et al., Chemical Science, 2023; and Itoh et al., Journal of Luminescence, 2009).", "With spin–orbit coupling a gap in r²SCAN+U is usually too narrow, so it needn't be nearer the real one than the gap without.", "r²SCAN+U can choose the wrong magnetic order, or give one to a crystal that really has none."], "caution": "The crystal's structure or ground state is in some doubt; see the notes after the results.", "values": {"filled_shells": {"K 3p": {"electrons_per_atom": 5.9, "centre_eV": -12.25, "lower_mark_eV": -12.4, "upper_mark_eV": -12.1}, "U 6d": {"electrons_per_atom": 1.6, "centre_eV": -3.72, "lower_mark_eV": -5.4, "upper_mark_eV": -2.5}, "U 5f": {"electrons_per_atom": 2.5, "centre_eV": -1.55, "lower_mark_eV": -3.6, "upper_mark_eV": 0.0}, "Nb 4d": {"electrons_per_atom": 2.5, "centre_eV": -4.33, "lower_mark_eV": -5.6, "upper_mark_eV": -3.0}, "O 2p": {"electrons_per_atom": 4.8, "centre_eV": -2.86, "lower_mark_eV": -4.9, "upper_mark_eV": -1.3}}, "shares_within_0.3_eV_of_the_valence_band_top_percent": {"U 5f": 99}, "shares_within_0.3_eV_of_the_conduction_band_bottom_percent": {"Nb 4d": 70, "U 5f": 14, "O 2p": 7, "U 6d": 7, "the rest": 2}, "shares_of_the_highest_filled_state_percent": {"U 5f": 99}, "shares_of_the_lowest_empty_state_percent": {"Nb 4d": 80, "U 6d": 14, "O 2p": 4, "the rest": 1}, "other_spins_edge_below_the_valence_band_top_eV": 0.91, "other_spins_edge_above_the_conduction_band_bottom_eV": 0.04, "top_and_bottom_have_opposite_spins": false}, "structure": {"cell": {"a": 5.793, "c": 7.115}, "sites": [["K", "1a", 0, 0, 0], ["K", "2d", "1/3", "2/3", 0.3308], ["U", "1b", 0, 0, 0.5], ["Nb", "2d", "1/3", "2/3", 0.8428], ["O", "3e", 0.5, 0, 0], ["O", "6i", 0.1735, 0.8265, 0.6775]], "relaxed_in": "r²SCAN+U (U = 1 eV on uranium)", "starting_structure": "a calculated one from the Alexandria database"}, "ground_state": {"method": "r²SCAN+U", "program": "dft", "energy_above_hull_meV_per_atom": 19, "magnetic_order": "ferromagnetic", "kind_of_order_is_decided_in_this_method": false}, "notes_on_the_results": {"notes": ["The highest energy at which K 3p holds most of the states is −12.06 eV, and the next band begins 6.05 eV above that.", "The remaining notes are on the crystal's structure and ground state.", "The magnetic order is undecided, since the lowest states are too close to rank with confidence.", "The electrons with a U may settle in several states, and this is the lowest that a search found in this cell."]}, "run_times": {"this_property": ["r²SCAN+U single point with density of states (15 atoms, 100 k-points, 968-point k-mesh for the density of states, spin-polarised): 49 s on 16 vCPUs (Intel Xeon)."]}}